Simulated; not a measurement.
{"formula": "Na4BeAlSi4O12Cl", "space_group": "I-4", "property": "lattice thermal conductivity", "of": {"temperature_K": 600}, "method": {"name": "the phonons' Boltzmann equation with three-phonon, four-phonon and isotope scattering, and wave-like tunnelling between branches, on forces from r²SCAN", "program": "The DFT code, phono3py 4.13 and FourPhonon 1.3, with our own scripts for the force constants", "known_error": "In our test of r²SCAN near 300 K on 7 crystals with such strongly damped phonons, it was typically a factor of 1.4 from the measured value, and mostly too low."}, "notes": ["The conductivity is a mean over directions, for the perfect lattice as it is at 0 K, whether or not that survives to this temperature.", "The force constants were fitted to the forces in 70 randomly displaced supercells, with Born charges found by perturbation theory with r²SCAN.", "The strongest bonds set the cubic forces' share, which says little of a loosely held atom.", "The carriers' medians are weighted by the heat that each mode carries, and that of the free path needn't be the product of the other two. These medians follow whichever modes still carry the heat, so more scattering can raise them.", "Branches are counted from the lowest at each wavevector.", "The phonons' mesh has 250 wavevectors, and a listed mode's share of the heat is that of all its equivalent wavevectors together. The modes nearest Γ also stand for the longer waves that the mesh misses, so their shares, and those of the lowest frequencies, depend on the mesh. The four-phonon rates are sampled at random, so the lifetime and share of a mode that is scattered mostly that way can be far off.", "Tunnelling between branches is in the conductivity, and is left out of the shares of the heat and of the medians.", "An element's sites are numbered in the order in which the structure lists them.", "Wavevectors q are in the reciprocal axes of the conventional cell.", "The remaining notes are on the crystal's structure and ground state.", "The gap in r²SCAN is typically 20 to 30% too narrow, by our tests."], "caution": "Some of these results are doubtful; see the notes after them.", "structure": {"cell": {"a": 8.623, "c": 8.869}, "sites": [["Na", "8g", 0.1543, 0.3015, 0.0677], ["Be", "2a", 0, 0, 0], ["Al", "2b", 0, 0, 0.5], ["Si", "8g", 0.0141, 0.2464, 0.7541], ["O", "8g", 0.0385, 0.8474, 0.8992], ["O", "8g", 0.0783, 0.1476, 0.6125], ["O", "8g", 0.1329, 0.6508, 0.6909], ["Cl", "2c", 0, 0.5, 0.25]], "relaxed_in": "r²SCAN", "starting_structure": "a measured one from the Crystallography Open Database"}, "values": {"conductivity_W_per_m_K": 2.0, "conductivity_by_axis_W_per_m_K": {"a": 2.1, "b": 2.1, "c": 1.9}, "isotopically_pure_conductivity_W_per_m_K": 2.0, "conductivity_in_100_nm_grains_W_per_m_K": 1.8, "conductivity_by_axis_within_one_100_nm_grain_W_per_m_K": {"a": 1.8, "b": 1.8, "c": 1.6}, "frequency_below_which_heat_is_carried_in_100_nm_grains_cm-1": {"50%": 64, "90%": 484}, "percent_of_heat_by_the_lowest_three_branches_in_100_nm_grains": 64, "lattice_thermal_diffusivity_mm2_per_s": 0.79, "isochoric_heat_capacity_MJ_per_m3_K": 2.53, "heat_carriers": {"median_free_path_nm": 15, "median_speed_km_per_s": 3.4, "median_lifetime_ps": 3.5, "percent_of_heat_capacity_that_carries_half_the_heat": 0.41}, "frequency_below_which_heat_is_carried_cm-1": {"50%": 58, "90%": 426}, "percent_of_heat_by_frequency_cm-1": {"0 to 100": 72, "100 to 200": 10, "200 to 300": 3, "300 to 400": 3, "400 to 500": 4, "500 to 600": 3, "over 600": 5}, "percent_of_heat_by_branch": {"1": 31, "2": 23, "3": 17, "4": 1, "5": 1, "6": 1, "7 to 69": 27}, "modes_that_carry_the_most_heat": [{"branch": 1, "at": "q = (1/5, 0, 1/5)", "equivalent_wavevectors": 8, "frequency_cm-1": 38, "speed_km_per_s": 3.4, "lifetime_ps": 14, "percent_of_heat": 8.0}, {"branch": 1, "at": "q = (1/5, 0, 0)", "equivalent_wavevectors": 4, "frequency_cm-1": 29, "speed_km_per_s": 3.8, "lifetime_ps": 18, "percent_of_heat": 7.9}, {"branch": 3, "at": "q = (1/5, 0, 0)", "equivalent_wavevectors": 4, "frequency_cm-1": 49, "speed_km_per_s": 6.2, "lifetime_ps": 6.0, "percent_of_heat": 6.9}, {"branch": 2, "at": "q = (1/5, 0, 0)", "equivalent_wavevectors": 4, "frequency_cm-1": 33, "speed_km_per_s": 4.2, "lifetime_ps": 9.1, "percent_of_heat": 4.7}, {"branch": 3, "at": "q = (1/5, 0, 1/5)", "equivalent_wavevectors": 8, "frequency_cm-1": 73, "speed_km_per_s": 6.2, "lifetime_ps": 2.0, "percent_of_heat": 3.8}, {"branch": 2, "at": "q = (1/5, 0, 1/5)", "equivalent_wavevectors": 8, "frequency_cm-1": 42, "speed_km_per_s": 3.4, "lifetime_ps": 6.7, "percent_of_heat": 3.8}, {"branch": 1, "at": "q = (1/5, 1/5, 1/5)", "equivalent_wavevectors": 8, "frequency_cm-1": 48, "speed_km_per_s": 3.4, "lifetime_ps": 6.5, "percent_of_heat": 3.4}, {"branch": 3, "at": "q = (0, 0, 1/5)", "equivalent_wavevectors": 2, "frequency_cm-1": 50, "speed_km_per_s": 6.5, "lifetime_ps": 5.2, "percent_of_heat": 3.1}], "heat_capacity_weighted_anharmonic_linewidth_percent_of_frequency": 5.6, "that_linewidth_without_four_phonon_scattering_percent": 3.6, "cubic_forces_at_classical_thermal_displacements_percent_of_harmonic": 21, "four_phonon_percent_of_heat_carrying_phonons_scattering": 22, "tunnelling_percent_of_conductivity": 37}, "ground_state": {"method": "r²SCAN", "program": "dft", "energy_above_hull_meV_per_atom": 0, "magnetic_order": "none"}, "notes_on_the_results": {"notes": ["The conductivity would be 21% higher without four-phonon scattering, and unchanged in the relaxation-time approximation.", "Our own correction for the longest sound waves, which phono3py's mesh samples poorly, gives 13% of the conductivity.", "The grains' walls are taken to scatter every phonon. The conductivity in grains includes 0.73 W/(m K) of tunnelling, which was calculated again with the walls' scattering added to the modes' widths. The values by axis within one grain include tunnelling.", "Tunnelling isn't calculated again for the mean values without four-phonon scattering and with one isotope of each element, but is held at 0.73 W/(m K).", "By the fitted force constants, the lowest optical mode at Γ is 102 cm⁻¹, with 48% of its kinetic energy on Cl, 26% on Na and 20% on O; and the lowest mode of the waves that double the cell, at q = (1/2, 1/2, 0), is 60 cm⁻¹, with 34% of its kinetic energy on Cl, 28% on Na and 25% on O (10% on O1). A mode can be low because its atoms are heavy, so these shares needn't show which atom is held most loosely.", "At 600 K its phonons are strongly damped. Heat then also shifts their frequencies, which is left out, and can change the value by a third or more.", "A separate calculation of its harmonic spectrum, by frozen waves, found no imaginary mode at its own wavevectors.", "The remaining notes are on the crystal's structure and ground state.", "Learned potentials relaxed some other structures of this formula and put them higher, and DFT didn't calculate them, so one may still be lower."]}, "run_times": {"this_property": ["Drawing of randomly displaced supercells: 3 s on 4 vCPUs (AMD EPYC).", "r²SCAN single point, 66 runs: from 6 s (69 atoms, 4 k-points) to 25 s (115 atoms, 4 k-points) on 16 vCPUs, summing to 11 min.", "r²SCAN single point, 8 runs: from 12 s (69 atoms, 2 k-points) to 18 s (115 atoms, 1 k-point) on 4 vCPUs (AMD EPYC), summing to 2.0 min.", "r²SCAN DFPT permittivity and Born charges with their ground state (23 atoms, 3×3×3 k-mesh, further k-points of its own for the field's response): 14 s on 16 vCPUs (AMD EPYC).", "phono3py and FourPhonon, phonon Boltzmann transport with three-phonon scattering and randomly sampled four-phonon processes, after a fit of force constants to given forces (23 atoms, 250 three-phonon q-points): 8.9 min on 16 vCPUs (AMD EPYC).", "Together these used 5.6 vCPU-hours."]}}